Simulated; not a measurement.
{"formula": "CaSnO3", "space_group": "R-3", "property": "point defect", "of": {"defect": "interstitial Sn"}, "method": {"name": "r²SCAN supercell at one k-point, searched from several starting structures in PBEsol, corrected for its size, and set against HSE06's band edges", "program": "VASP 6.6.1, with our DFT code for the band edges and the permittivity, and pydefect 0.10.1 for the correction", "known_error": "This sort of defect wasn't checked systematically, but donors' levels deeper than 0.1 eV were 0.4 eV from measured ones on average, and anion vacancies' 0.6 eV; formation energies were 0.5 eV off for Schottky and Frenkel pairs, nearly all in halides, and a like calculation of neutral oxygen vacancies was 0.8 eV off."}, "notes": ["The remaining notes are on the crystal's structure and ground state.", "A real form can lie above another if it is made at high pressure or temperature. DFT can also misrank two forms, as r²SCAN puts rutile above anatase, and hcp Co above bcc.", "The gap in r²SCAN is typically 20 to 30% too narrow, by our tests."], "caution": "Some of these results are doubtful; see the notes after them.", "values": {"host_band_gap_eV": 4.79, "stable_charges": [4, 2, 0], "further_charges_may_be_stable": true, "transition_levels": [{"charges": "+4/+2", "above_valence_band_eV": 2.86, "below_conduction_band_eV": 1.93}, {"charges": "+2/0", "above_valence_band_eV": 3.81, "below_conduction_band_eV": 0.99}], "formation_energy_with_fermi_level_at_valence_band_top_eV": {"+4": -7.37, "+3": -4.19, "+2": -1.65, "+1": 2.54, "0": 5.96}, "formation_energy_with_fermi_level_in_mid_gap_eV": 2.22, "growth_for_these_energies": {"favours_the_defect": "most", "chemical_potentials_from_elements_at_0_K_eV": {"Sn": 0.0}, "in_equilibrium_with": ["elemental Sn"]}, "opposite_growth": {"chemical_potentials_from_elements_at_0_K_eV": {"Sn": -3.54}, "in_equilibrium_with": ["O₂ gas at 1000 K and 1 bar", "solid Ca₂SnO₄ from the Materials Project"], "adds_to_formation_energy_eV": 3.54}, "capture_of_a_carrier": {"charge_before": 2, "captures": "hole", "zero_phonon_line_eV": 2.54, "relaxation_energy_eV": 1.2, "mean_phonon_energy_meV": 55, "huang_rhys_factor": 21.7, "classical_barrier_to_nonradiative_capture_eV": 0.37, "emission_peak_if_radiative_eV": 1.34, "emission_width_at_300_K_eV": 0.68}}, "structure": {"cell": {"a": 5.502, "c": 15.3}, "sites": [["Ca", "6c", 0, 0, 0.1376], ["Sn", "6c", 0, 0, 0.3456], ["O", "18f", 0.0195, 0.3885, 0.924]], "relaxed_in": "r²SCAN", "starting_structure": "a measured one from the Crystallography Open Database"}, "ground_state": {"method": "r²SCAN", "program": "our DFT code", "energy_above_hull_meV_per_atom": 13, "magnetic_order": "none"}, "notes_on_the_results": {"notes": ["Charges from +4 to 0 were calculated, in a supercell of 60 atoms whose images lie 9.8 Å apart. There, at one mean-value k-point, away from Γ, VASP relaxed 19 defect structures with PBEsol, and then, with r²SCAN, the best at each charge that the defect held. A relaxation stops, often at its first step in the second functional, once it is predicted to gain under 4 meV more in the first or 8 meV in the second, and that gain is counted. One that runs out of steps may have up to 50 meV left. The size correction (after Kumagai and Oba) uses a static permittivity of 10.1.", "Aligned by the mean electrostatic potential, HSE06's valence-band top lies 0.77 eV below r²SCAN's, and its conduction-band bottom 0.23 eV above r²SCAN's, whose gap is 3.80 eV with the supercell's settings. These values leave out spin–orbit coupling, which hardly changes the ground state's gap. Unless it is said below, a deep level stays put while those edges move, so its depth changes by that edge's shift.", "The level (+4/+2) takes more than one electron at once (negative U), and there the charge +3 lies 0.32 eV higher. The level (+2/0) takes more than one electron at once (negative U), and there the charge +1 lies 0.38 eV higher.", "At a charge of +2, it has 6 O at 2.34 to 2.39 Å and 2 Sn at 2.77 Å. At a charge of +4, it has 6 O at 2.08 Å. At a charge of 0, it has 5 O at 2.26 to 2.73 Å and 1 Sn at 2.57 Å, and one Sn atom has moved 0.7 Å away from it.", "At a charge of +2 the defect can capture a hole from the valence-band top, which frees 2.54 eV. The atoms then move, by 2.2 amu^½ Å in mass-weighted distance, and give 1.20 eV to phonons, so the emission peaks at 1.34 eV. Of that relaxation, 0.39 eV is the correction for the cell's size, mostly for the ions' polarisation beyond it. The motion and its forces are only those within the cell. By the forces that set off that motion, the phonons' mean energy is 55 meV, and so the Huang–Rhys factor is 22. That makes the band 0.61 eV wide at half its height in the cold, and 0.68 eV at 300 K. The two states' parabolas cross 0.37 eV up, which is the classical barrier to capture without light. Any error in HSE06's gap passes into these energies. This capture is at the level (+3/+2), 2.54 eV above the valence-band top and 2.26 eV below the conduction-band bottom. That isn't among the levels above, since the state at a charge of +3 misses being stable by 0.32 eV where it comes nearest. In that state, with one unpaired electron, it has 6 O at 2.19 Å. Stiff modes rule the phonons' mean energy, so the Huang–Rhys factor is a lower bound. The hole is taken from its band's edge, though by this method it first traps itself in this crystal, by 0.66 eV, which would lower the zero-phonon line by as much. In our tests in GaN, this method's emission peaks were 0.15 to 0.9 eV too low.", "No run was made at a negative charge, since the search stops where PBEsol shows no level of the defect's own for more electrons, so such a state isn't ruled out.", "O₂ is taken as no richer than at 1000 K and 1 bar, and all else is at 0 K. With the Fermi level less than 1.84 eV above the valence-band top its energy is below zero, so it would form until it had pushed the Fermi level back.", "The size correction reaches 4.6 eV, so the energy at a charge of +4, +3 and +2 is less sure. Each charge's spin was chosen in PBEsol, at a k-point that splits degenerate levels, so a higher one may be the true one. Only its likeliest places were calculated, so a lower one may have been missed. Only the nearest neighbours are listed, so longer bonds may be left out. HSE06 often makes so wide a gap too narrow, by a few tenths of an eV or, in the widest, by over 2 eV, so levels may lie further from one edge or both than is given, and one just inside the true gap may be missed. The edges' error also passes into the formation energies of charged states, and of those with a shallow or localised carrier.", "The remaining notes are on the crystal's structure and ground state.", "The crystal lies 13 meV per atom above another structure of this formula, a measured one (COD 9015404) in space group Pnma."]}, "run_times": {"this_property": ["Our DFT code, HSE06 single point with band energies (10 atoms, 50 k-points, bands at 2 k-points): 24 s on 16 vCPUs (AMD EPYC).", "Our DFT code, r²SCAN single point with band energies (10 atoms, 196 k-points, bands at 4 k-points): 8 s on 4 vCPUs (AMD EPYC).", "Our DFT code, r²SCAN DFPT Γ-point phonons, permittivity and Born charges with their ground state (10 atoms, 4×4×4 k-mesh, further k-points of its own for the field's response): 13 s on 16 vCPUs (AMD EPYC).", "pydefect, finite-size charge corrections, 21 runs: 1 to 3 s each on 4 vCPUs (AMD EPYC), summing to 42 s.", "Its runs, timed or not, include those on the perfect crystal, and any on an element, but not those behind its hull of competing phases."]}}